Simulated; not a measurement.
{"formula": "Cs4FeO3", "space_group": "P-1", "property": "lattice thermal conductivity", "of": {"temperature_K": 300}, "method": {"name": "the phonons' Boltzmann equation with three-phonon, four-phonon and isotope scattering but none by spins, and wave-like tunnelling between branches, on forces from r²SCAN+U+rVV10", "program": "The DFT code, phono3py 4.13 and FourPhonon 1.3, with our own scripts for the force constants", "known_error": "In our test of r²SCAN near 300 K on 7 crystals with such strongly damped phonons, it was typically a factor of 1.4 from the measured value, and mostly too low. None of those was a metal or a magnet, or held hydrogen."}, "notes": ["The crystal is taken as perfectly ordered, and any mixing of its elements on one kind of site, as in a solid solution, would usually lower the conductivity, and greatly if their masses differ widely.", "The conductivity is a mean over directions, for the perfect lattice as it is at 0 K, whether or not that survives to this temperature.", "The force constants were fitted to the forces in 70 randomly displaced supercells, with Born charges found by perturbation theory with PBEsol+U, on the crystal as relaxed in that, with a U of 3.5 eV on Fe.", "The forces are those of the antiferromagnetic state that was calculated, at 0 K. Heat that the spins carry is left out, and so is their scattering of phonons. That scattering would lower the lattice's part, above all where the spins are disordered. In our test at 300 K, MnF₂, MnO and MnTe, and NiO and Fe₂O₃ with a U, came out at 0.7 to 1.4 times their measured conductivities, but Cr₂O₃ at 3.4 times.", "The strongest bonds set the cubic forces' share, which says little of a loosely held atom.", "The carriers' medians are weighted by the heat that each mode carries, and that of the free path needn't be the product of the other two. These medians follow whichever modes still carry the heat, so more scattering can raise them.", "Branches are counted from the lowest at each wavevector.", "The phonons' mesh has 405 wavevectors, and a listed mode's share of the heat is that of all its equivalent wavevectors together. The modes nearest Γ also stand for the longer waves that the mesh misses, so their shares, and those of the lowest frequencies, depend on the mesh. The four-phonon rates are sampled at random, so the lifetime and share of a mode that is scattered mostly that way can be far off.", "Tunnelling between branches is in the conductivity, and is left out of the shares of the heat and of the medians.", "An element's sites are numbered in the order in which the structure lists them.", "The heat capacity and the diffusivity too are the vibrations' alone.", "Wavevectors q are in the reciprocal axes of the conventional cell.", "The remaining notes are on the crystal's structure and ground state.", "In our tests on oxides, the gap in r²SCAN with a U missed measured ones by 0.5 eV on average, and was about as often too wide as too narrow.", "r²SCAN+U+rVV10 can choose the wrong magnetic order, or give one to a crystal that really has none."], "caution": "Some of these results are doubtful; see the notes after them.", "values": {"conductivity_W_per_m_K": 0.62, "conductivity_by_axis_W_per_m_K": {"a": 0.66, "b": 0.64, "c": 0.55}, "principal_conductivities_W_per_m_K": [0.49, 0.62, 0.75], "isotopically_pure_conductivity_W_per_m_K": 0.62, "conductivity_in_100_nm_grains_W_per_m_K": 0.56, "conductivity_by_axis_within_one_100_nm_grain_W_per_m_K": {"a": 0.59, "b": 0.58, "c": 0.5}, "frequency_below_which_heat_is_carried_in_100_nm_grains_cm-1": {"50%": 28, "90%": 99}, "percent_of_heat_by_the_lowest_three_branches_in_100_nm_grains": 60, "lattice_thermal_diffusivity_mm2_per_s": 0.42, "isochoric_heat_capacity_MJ_per_m3_K": 1.47, "heat_carriers": {"median_free_path_nm": 8.4, "median_speed_km_per_s": 1.3, "median_lifetime_ps": 5.6, "percent_of_heat_capacity_that_carries_half_the_heat": 0.92}, "frequency_below_which_heat_is_carried_cm-1": {"50%": 25, "90%": 86}, "percent_of_heat_by_frequency_cm-1": {"0 to 20": 40, "20 to 40": 31, "40 to 60": 12, "60 to 80": 6, "80 to 100": 3, "100 to 120": 0, "120 to 140": 1, "140 to 160": 1, "160 to 180": 1, "180 to 200": 0, "over 200": 5}, "percent_of_heat_by_branch": {"1": 19, "2": 26, "3": 21, "4": 4, "5": 3, "6": 4, "7 to 48": 24}, "modes_that_carry_the_most_heat": [{"branch": 3, "at": "q = (1/9, 0, 0)", "equivalent_wavevectors": 2, "frequency_cm-1": 18, "speed_km_per_s": 3.0, "lifetime_ps": 17, "percent_of_heat": 3.2}, {"branch": 3, "at": "q = (0, 1/9, 0)", "equivalent_wavevectors": 2, "frequency_cm-1": 18, "speed_km_per_s": 3.0, "lifetime_ps": 13, "percent_of_heat": 2.4}, {"branch": 3, "at": "q = (1/9, 1/9, 0)", "equivalent_wavevectors": 2, "frequency_cm-1": 18, "speed_km_per_s": 2.7, "lifetime_ps": 16, "percent_of_heat": 2.4}, {"branch": 2, "at": "q = (1/9, 0, 0)", "equivalent_wavevectors": 2, "frequency_cm-1": 9, "speed_km_per_s": 1.7, "lifetime_ps": 35, "percent_of_heat": 2.1}, {"branch": 2, "at": "q = (0, 0, 1/5)", "equivalent_wavevectors": 2, "frequency_cm-1": 10, "speed_km_per_s": 1.6, "lifetime_ps": 29, "percent_of_heat": 2.0}, {"branch": 3, "at": "q = (1/9, 0, 1/5)", "equivalent_wavevectors": 2, "frequency_cm-1": 25, "speed_km_per_s": 2.9, "lifetime_ps": 9.8, "percent_of_heat": 2.0}, {"branch": 3, "at": "q = (0, 0, 1/5)", "equivalent_wavevectors": 2, "frequency_cm-1": 20, "speed_km_per_s": 2.7, "lifetime_ps": 11, "percent_of_heat": 2.0}, {"branch": 2, "at": "q = (0, 1/9, 0)", "equivalent_wavevectors": 2, "frequency_cm-1": 9, "speed_km_per_s": 1.6, "lifetime_ps": 36, "percent_of_heat": 1.8}], "heat_capacity_weighted_anharmonic_linewidth_percent_of_frequency": 7.1, "cubic_forces_at_classical_thermal_displacements_percent_of_harmonic": 28, "four_phonon_percent_of_heat_carrying_phonons_scattering": 20, "tunnelling_percent_of_conductivity": 35}, "structure": {"cell": {"a": 7.01, "b": 7.041, "c": 9.848, "alpha": 80.99, "beta": 71.12, "gamma": 64.21}, "sites": [["Cs", "2i", 0.0193, 0.2579, 0.4069], ["Cs", "2i", 0.207, 0.2025, 0.0099], ["Cs", "2i", 0.2661, 0.6498, 0.1477], ["Cs", "2i", 0.4442, 0.2134, 0.6191], ["Fe", "2i", 0.3136, 0.7965, 0.7638], ["O", "2i", 0.1309, 0.0193, 0.6666], ["O", "2i", 0.2664, 0.551, 0.8271], ["O", "2i", 0.4471, 0.1769, 0.206]], "relaxed_in": "r²SCAN+U+rVV10 (U = 2.5 eV on Fe)", "starting_structure": "a calculated one from the Materials Project"}, "ground_state": {"method": "r²SCAN+U+rVV10", "program": "dft", "energy_above_hull_meV_per_atom": 0, "magnetic_order": "antiferromagnetic"}, "notes_on_the_results": {"notes": ["The direction of the lowest principal value lies 23° from the normal to a and b.", "The conductivity would be 19% higher without four-phonon scattering, and unchanged in the relaxation-time approximation.", "Our own correction for the longest sound waves, which phono3py's mesh samples poorly, gives 10% of the conductivity.", "The grains' walls are taken to scatter every phonon. The conductivity in grains includes 0.22 W/(m K) of tunnelling, which was calculated again with the walls' scattering added to the modes' widths. The values by axis within one grain include tunnelling.", "Tunnelling isn't calculated again for the mean values without four-phonon scattering and with one isotope of each element, but is held at 0.22 W/(m K).", "By the fitted force constants, the lowest optical mode at Γ is 34 cm⁻¹, with 89% of its kinetic energy on Cs (32% on Cs1 and 25% on Cs2); and the lowest mode of the waves that double the cell, at q = (0, 0, 1/2), is 19 cm⁻¹, with 81% of its kinetic energy on Cs (36% on Cs2 and 30% on Cs3) and 10% on Fe. Under 40 cm⁻¹ the fit can be off by tens of cm⁻¹, and can hide a weak instability. A mode can be low because its atoms are heavy, so these shares needn't show which atom is held most loosely.", "At 300 K its phonons are strongly damped. Heat then also shifts their frequencies, which is left out, and can change the value by a third or more.", "A separate calculation of its harmonic spectrum, by frozen waves, found no imaginary mode at its own wavevectors."]}, "run_times": {"this_property": ["Drawing of randomly displaced supercells: 3 s on 4 vCPUs (AMD EPYC).", "r²SCAN+U+rVV10 single point, 74 runs (spin-polarised): from 25 s (96 atoms, 1 k-point) to 3.7 min (160 atoms, 4 k-points) on 16 vCPUs (AMD EPYC), summing to 1.8 h.", "PBEsol+U single point, 3 runs (32 atoms, spin-polarised): from 14 s (12 k-points) to 28 s (60 k-points) on 16 vCPUs (AMD EPYC), summing to 56 s.", "PBEsol+U search for the lowest filling of the orbitals (32 atoms, 4 k-points, spin-polarised, light settings): 26 s on 4 vCPUs (AMD EPYC).", "PBEsol+U relaxation (32 atoms, 12 k-points, spin-polarised, 5 steps): 18 s on 16 vCPUs (AMD EPYC).", "PBEsol+U single point with band energies, 2 runs (32 atoms, 60 k-points, spin-polarised): 52 s (bands at 29 k-points) and 1.7 min (bands at 83 k-points) on 16 vCPUs (AMD EPYC).", "PBEsol+U DFPT permittivity and Born charges with their ground state (32 atoms, 24 k-points, further k-points of its own for the field's response, spin-polarised): 2.5 min on 16 vCPUs (AMD EPYC).", "phono3py and FourPhonon, phonon Boltzmann transport with three-phonon scattering and randomly sampled four-phonon processes, after a fit of force constants to given forces (16 atoms, 405 three-phonon q-points): 9.0 min on 16 vCPUs (AMD EPYC).", "Together these used 34 vCPU-hours."]}}